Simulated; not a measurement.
{"formula": "Zr3Au5", "space_group": "P4/mmm", "property": "Mössbauer parameters", "of": {"nucleus": "197Au"}, "method": {"name": "r²SCAN", "program": "dft", "known_error": "Those of linear gold(I) were 11 to 38% too small, and those of square-planar gold(III) up to 1.9 mm/s off, most of all where the measured one is near zero. These runs use the DFT code's usual PAW data, as the ground state did."}, "notes": ["The hyperfine field rests on the calculated magnetic order, leaves out its orbital and dipolar parts, which can be as large, and isn't given as a value. It has hardly been tested at this nucleus, and may be several times off.", "Spin–orbit coupling is left out, which can move the gradients at and beside Au. In our tests it moved some heavy elements' by next to nothing, and Bi's in Bi₂Se₃ by over half.", "The gradients are those of the magnetic state, whose order, uneven filling of the orbitals or slight distortion can give a site a gradient or an asymmetry that the structure's symmetry forbids.", "The line was fitted to shifts from −1.47 to +2.45 mm/s, so one outside that range may be further off."], "caution": "Some of these results are doubtful; see the notes after them.", "structure": {"cell": {"a": 3.555, "c": 12.084}, "sites": [["Zr", "1a", 0, 0, 0], ["Zr", "2h", 0.5, 0.5, 0.3648], ["Au", "1b", 0, 0, 0.5], ["Au", "2g", 0, 0, 0.2446], ["Au", "2h", 0.5, 0.5, 0.1223]], "relaxed_in": "r²SCAN", "starting_structure": "a calculated one from the Alexandria database"}, "values": {"sites": {"Au1": {"isomer_shift_mm_per_s": null, "quadrupole_splitting_mm_per_s": -0.13, "Vzz_1e21_V_per_m2": -1.24, "asymmetry": 0, "Vzz_axis": "along c (towards a neighbouring Au)", "contact_hyperfine_field_T": null}, "Au2": {"isomer_shift_mm_per_s": null, "quadrupole_splitting_mm_per_s": -0.7, "Vzz_1e21_V_per_m2": -6.58, "asymmetry": 0, "Vzz_axis": "along c (along its bonds to Au and Zr)", "contact_hyperfine_field_T": null}, "Au3": {"isomer_shift_mm_per_s": null, "quadrupole_splitting_mm_per_s": -0.6, "Vzz_1e21_V_per_m2": -5.69, "asymmetry": 0, "Vzz_axis": "along c (along its bonds to Au and Zr)", "contact_hyperfine_field_T": null}}}, "ground_state": {"method": "r²SCAN", "program": "dft", "energy_above_hull_meV_per_atom": 37, "magnetic_order": "ferrimagnetic", "kind_of_order_is_decided_in_this_method": false}, "notes_on_the_results": {"notes": ["The parameters are for atoms at rest. Velocities are for the γ ray of 77.3 keV. The splitting has the sign of eQVzz, for the ground level's tabulated quadrupole moment Q of +547 mb (Stone, IAEA, INDC(NDS)-0833, 2021). A site's number counts its element's sites in the structure's order.", "At Au1 the isomer shift comes out as +4.39 mm/s.", "At Au1, a coarser mesh of k-points changes the quadrupole splitting by 0.01 mm/s.", "At Au1 the calculation gives a contact hyperfine field of −28.4 T, counted as positive along the crystal's net spin moment.", "At Au2 the isomer shift comes out as +4.79 mm/s.", "At Au2 the calculation gives a contact hyperfine field of −20.6 T, counted as positive along the crystal's net spin moment.", "At Au3 the isomer shift comes out as +4.23 mm/s.", "At Au3 the calculation gives a contact hyperfine field of +2.5 T, counted as positive along the crystal's net spin moment.", "By Löwdin's projections in the DFT code, Au1's d orbitals hold 9.57 electrons, and dxy + dx²−y² − (dxz + dyz)/2 − dz² is −0.04, with z along the axis of Vzz; Au2's d orbitals hold 9.56 electrons, and dxy + dx²−y² − (dxz + dyz)/2 − dz² is +0.04, with z along the axis of Vzz; Au3's d orbitals hold 9.58 electrons, and dxy + dx²−y² − (dxz + dyz)/2 − dz² is +0.05, with z along the axis of Vzz. These counts move charge from anions to cations, so they compare only between sites with like neighbours, and to about 0.03 electron. A positive imbalance makes Vzz more positive, but uneven p orbitals, which aren't counted, often outweigh it.", "The isomer shift is against a source in Pt, from the density at the nucleus by a straight line that is fitted to the measured shifts of 12 sites. It misses those by nearly a fifth of their range, so the shift isn't given as a value.", "The remaining notes are on the crystal's structure and ground state.", "The magnetic order is undecided, since the lowest states are too close to rank with confidence. DFT often gives a metal weak moments that the real one lacks, so this one's may not be real."]}, "run_times": {"this_property": ["r²SCAN single point with electric field gradients (8 atoms, 2,560 k-points, spin-polarised): 50 s on 16 vCPUs (Intel Xeon).", "r²SCAN single point with electric field gradients on a coarser k-mesh as a check (8 atoms, 1,296 k-points, spin-polarised): 3.9 min on 4 vCPUs (Intel Xeon).", "r²SCAN single point (8 atoms, 576 k-points, spin-polarised): 1.7 min on 4 vCPUs (AMD EPYC).", "Together these used 36 vCPU-minutes."]}}